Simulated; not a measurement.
{"formula": "Ba2NiTe2F2", "space_group": "P-4m2", "property": "band gap", "method": {"name": "HSE06, without phonons or spin–orbit coupling", "program": "dft", "known_error": "In our tests HSE06 left no gap in two magnets that are measured to have one of about 1 eV or more."}, "notes": ["The calculation keeps the crystal's symmetry, so it could miss a gap that needs orbitals or charges to order, or atoms to pair."], "caution": "The crystal's structure or ground state is in some doubt; see the notes after the results.", "values": {"band_gap_eV": 0.0, "sizes_of_the_largest_moments_within_atomic_spheres_μB": {"Ni": 0.89}}, "structure": {"cell": {"a": 4.48, "c": 8.71}, "sites": [["Ba", "2g", 0, 0.5, 0.3336], ["Ni", "1a", 0, 0, 0], ["Te", "2g", 0, 0.5, 0.8664], ["F", "1c", 0.5, 0.5, 0.5], ["F", "1d", 0, 0, 0.5]], "relaxed_in": "r²SCAN", "starting_structure": "a calculated one from the Open Quantum Materials Database"}, "ground_state": {"method": "r²SCAN", "program": "dft", "energy_above_hull_meV_per_atom": 65, "band_gap_eV": 0.0, "band_gap_with_spin_orbit_eV": 0.0, "magnetic_order": "antiferromagnetic"}, "notes_on_the_results": {"notes": ["The remaining notes are on the crystal's structure and ground state.", "Only some starts reach its moments, and DFT often gives such a metal moments that the real one lacks, so this one's may not be real."]}, "run_times": {"this_property": ["HSE06 single point with band energies (14 atoms, 75 k-points, bands at 10 k-points, spin-polarised): 1.7 min on 16 vCPUs (AMD EPYC).", "HSE06 single point with band energies (14 atoms, 75 k-points, bands at 10 k-points, spin-polarised): 66 s on 32 vCPUs (AMD EPYC).", "PBEsol+U single point, 2 runs (14 atoms, 8 k-points, spin-polarised): 8 to 9 s each on 4 vCPUs (AMD EPYC).", "PBEsol+U search for the lowest filling of the orbitals (14 atoms, 8 k-points, spin-polarised, light settings): 23 s on 4 vCPUs (AMD EPYC).", "Together these used 65 vCPU-minutes."]}}